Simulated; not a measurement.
{"capacitor": "A film of wurtzite Zn₀.₆₇Mg₀.₃₃O (0001), 8 cation planes thick, at the polar bulk's lattice, between Pt(111) electrodes", "model": "It's a periodic stack at 0 K, which starts as one domain with abrupt, coherent interfaces, though the search may move their outermost anions. One slab of the electrode joins the film's top to the next image's bottom, which shorts the capacitor. The cell's area is 27.2 Å², each plane has 3 of the film's cations, and the electrodes are strained onto it. The alloy is one ordered arrangement, with the same composition in every layer, and its rarer cations in zigzag chains of neighbours across the film, so its gap can differ from a random alloy's. Unless a change is named, the film starts stoichiometric, in whole bilayers. Polarisation is counted from the flat, layered form's, so it points to the metal-polar face.", "method": "Plane-wave PAW DFT in VASP 6.6.1 at 520 eV, with 6 irreducible k-points, Gaussian smearing of 0.15 eV and no spin. For each face the learned potential PET-MAD proposed structures, from a basin-hopping search of the registry and the outermost atoms' places, at one orientation of the electrode. Where it found several low ones, they were ranked by three DFT steps each, in a film of 6 cation planes whose middle was held as in the bulk. The whole stack's atoms and its third cell vector were then relaxed in r²SCAN+rVV10, with PET-MAD proposing the steps. Every other method is a single point on that structure. A barrier is the distance from the Fermi level to the film's band edge, extrapolated to its outermost cations along the straight line of the electrostatic potential at its middle's atoms, whose slope is the field. In a polar (001) fluorite that line is fitted with a tail from each face, which falls to 31% a plane, so its field is the one that the middle would have without the faces' distortions. r²SCAN+rVV10's edges are those of a crystal that repeats the film's middle, on a Γ-centred mesh and without spin–orbit coupling. Each other method's edges are those, moved by its difference from r²SCAN+rVV10 in the bulk. r²SCAN+rVV10, PBEsol, LDA and RPBE, whose gaps are too small, are each self-consistent in the whole stack. The values with HSE06's edges keep r²SCAN+rVV10's potential and Fermi level in the stack. The polarisation is the Berry phase of the crystal that repeats the middle, and the displacement field adds the electrons' response to the film's field, by PBEsol's optical permittivity. A layer's offset is null where it lacks a fifth or more of the bulk's anions. A contact is a pair within 1.2 times the sum of its covalent radii, and isn't a bond where anions lie between two metals.", "known_errors": "These ideal interfaces miss our marks against measured ones, which are rough, oxidised and full of defects. Our 52 barriers with HSE06's edges are a mean of 0.6 eV (28%) off, counting three that we couldn't calculate as wholly wrong, and their changes between electrodes 0.47 eV (94%), with 71% of signs right. In GaN the Fermi level always came out too near the valence band, by up to 1.2 eV. In our own tests, HSE06 in the whole stack differed from its edges alone by a mean of 0.15 eV, and by up to 0.7 (25%). An electrode twice as thick moved two stacks' barriers by up to 0.07 eV (3%), and Quantum ESPRESSO matched VASP's PBEsol barriers to a mean of 0.01 eV (under 1%). The barriers' changes on switching also miss our mark. Eight are a mean of 0.7 eV (130%) from measured ones, which is worse than guessing no change. SrRuO₃'s screening length on BaTiO₃ is 2.1 and 3.4 times two measured ones. An electrode twice as thick moved two stacks' changes by 0.05 eV (14 and 10%). Faces of nearly the same energy can have very different barriers, and the search can miss a lower one. Between HfO₂, Hf₀.₅Zr₀.₅O₂ and ZrO₂ on one electrode, beyond the usual shift between those films, 30% of the barriers differed by over 0.25 eV (14% of their mean), and the worst by 2.5 eV, which can reverse the change on switching. So such a difference may come from the face that was found, and not from the film or electrode.", "numerical_checks": "The relaxation took 7 DFT points, and left a largest force of 0.019 eV/Å. A single point with spin, repeated with a tighter tolerance as it hadn't settled, ended with moments of up to 0.27 µB, on Pt, and an energy 0.030 eV a cell lower. A finer k-mesh moves PBEsol's barriers by up to 0.005 eV (0.3% of its gap), and the voltage across the film from 0.564 to 0.565 V (by 0%). Spin moves r²SCAN+rVV10's barriers by up to 0.001 eV (0.1% of its gap), and the voltage across the film from 0.583 to 0.585 V (by 0%).", "doubts": ["Some of these results are doubtful; see the notes after them."], "the_film's_bulk": {"lattice": "stress-free", "atoms_in_its_cell": 12, "that_cell's_r²SCAN+rVV10_edges_A": [5.607, 5.609, 5.167], "angles_deg": [90.0, 90.0, 120.0], "gaps_eV": {"r²SCAN+rVV10": 2.15, "PBEsol": 1.62, "LDA": 1.66, "RPBE": 1.83, "HSE06": 3.45}, "the_polar_phase's_r²SCAN+rVV10_polarisation_across_the_film_uC_per_cm2": 82.8, "its_PBEsol_optical_permittivity": 4.1}, "the_electrodes": {"crystal": "fcc Pt", "face": "Pt(111)", "r²SCAN+rVV10_bulk_a_b_c_A": [3.935, 3.935, 3.935], "principal_strains_to_fit_the_film_percent": [0.8, 0.8], "atomic_planes": 5, "atoms_in_its_first_plane": {"Pt": 4}}, "on_switching": {"about": "The downward state is the upward one inverted. Each polarity has its own lowest interfaces, so these include any change in their bonding or registry, which a real electrode may not follow. The effective screening length is ε₀ times the barrier's change over the displacement field's, and is negative where that bonding outweighs the imperfect screening.", "either_electrode": {"electron_barrier_with_the_polarisation_pointing_away_less_towards_it_eV": {"r²SCAN+rVV10": -0.58, "PBEsol": -0.56, "LDA": -0.54, "RPBE": -0.56, "the_methods_agree_in_sign": "yes", "PBEsol_on_a_finer_k-mesh": -0.56, "r²SCAN+rVV10_with_spin": -0.58}, "r²SCAN+rVV10_effective_screening_length_A": -0.03}}, "polarised_upwards": {"outcome": "It stays polar, with 102% of the bulk's polarisation across its middle.", "between_the_outermost_cation_planes_A": 18.19, "barriers_at_the_bottom_and_top_eV": {"HSE06's edges on r²SCAN+rVV10's line-up": {"for_electrons": [0.85, 1.44], "for_holes": [2.59, 2.01]}, "r²SCAN+rVV10": {"for_electrons": [0.46, 1.04], "for_holes": [1.68, 1.09]}, "PBEsol": {"for_electrons": [0.12, 0.68], "for_holes": [1.5, 0.93]}, "LDA": {"for_electrons": [0.14, 0.68], "for_holes": [1.51, 0.97]}, "RPBE": {"for_electrons": [0.29, 0.85], "for_holes": [1.54, 0.97]}, "PBEsol_on_a_finer_k-mesh": {"for_electrons": [0.12, 0.68], "for_holes": [1.49, 0.93]}, "r²SCAN+rVV10_with_spin": {"for_electrons": [0.46, 1.04], "for_holes": [1.68, 1.09]}}, "upward_field_in_the_film_MV_per_cm": {"r²SCAN+rVV10": 3.2, "PBEsol": 3.1, "LDA": 3.0, "RPBE": 3.1}, "r²SCAN+rVV10_in_the_middle": {"upward_polarisation_of_its_structure_at_no_field_uC_per_cm2": 84.2, "upward_displacement_field_uC_per_cm2": 85.4, "strain_across_the_film_percent": 0.2}, "r²SCAN+rVV10_cation_planes_from_the_bottom": {"height_A": [0.0, 2.59, 5.18, 7.77, 10.36, 12.95, 15.54, 18.19], "cations'_offset_above_their_layer's_anions_A": [0.55, 0.62, 0.62, 0.62, 0.62, 0.62, 0.62, 0.68], "that_offset_in_the_bulk_A": [0.61, 0.61, 0.61, 0.61, 0.61, 0.61, 0.61, 0.61], "states_at_the_Fermi_level_per_eV_and_cation": [0.035, 0.002, 0.00019, 3.7e-05, 9.1e-05, 0.00073, 0.0068, 0.031], "cations'_mean_Bader_charge_e": [1.41, 1.4, 1.41, 1.41, 1.41, 1.41, 1.41, 1.32]}, "r²SCAN+rVV10_interfaces": {"bottom": {"outermost_cations_to_the_electrode's_first_plane_A": 2.68, "that_plane's_buckling_A": 0.26, "outermost_non-metals'_heights_beyond_those_cations_A": {"O": [0.54, 0.55, 0.55]}, "contacts_from_the_film_to_the_electrode": [{"pair": "O–Pt", "per_nm2": 11.0, "shortest_and_mean_A": [2.16, 2.17]}, {"pair": "Zn–Pt", "per_nm2": 3.7, "shortest_and_mean_A": [2.65, 2.65]}, {"pair": "Mg–Pt", "per_nm2": 11.0, "shortest_and_mean_A": [3.14, 3.14]}], "Bader_charge_of_the_electrode's_nearer_half_e_per_nm2": 1.77, "outermost_non-metals'_mean_Bader_charges_e": {"O": -1.23}, "search": "PET-MAD relaxed 192 structures, and DFT tried 4. In J/m² over the chosen one they had 0.00, 0.00, 0.07, 0.04 in r²SCAN+rVV10, roughly, and 0.00, 0.02, 0.07, 0.11 on PET-MAD."}, "top": {"outermost_cations_to_the_electrode's_first_plane_A": 2.4, "that_plane's_buckling_A": 0.05, "outermost_non-metals'_heights_beyond_those_cations_A": {"O": [-0.69, -0.67, -0.67]}, "contacts_from_the_film_to_the_electrode": [{"pair": "Zn–Pt", "per_nm2": 14.7, "shortest_and_mean_A": [2.55, 2.72]}, {"pair": "Mg–Pt", "per_nm2": 11.0, "shortest_and_mean_A": [2.9, 2.91]}], "Bader_charge_of_the_electrode's_nearer_half_e_per_nm2": -3.21, "outermost_non-metals'_mean_Bader_charges_e": {"O": -1.38}, "search": "PET-MAD relaxed 192 structures, and DFT tried 3. In J/m² over the chosen one they had 0.00, 0.01, 0.03 in r²SCAN+rVV10, roughly, and 0.00, 0.01, 0.02 on PET-MAD."}}, "r²SCAN+rVV10_structure": {"formula": "O24Mg8Zn16Pt20", "cell_A": [[5.607, 0.0, 0.0], [-2.804, 4.858, 0.0], [-2.302, 0.802, 32.288]], "atoms_x_y_z_A": "Pt -0.07 4.66 -4.95; Pt 1.24 2.24 -4.95; Pt 4.09 2.32 -4.94; Pt 2.69 4.70 -4.90; Pt 2.69 1.45 -2.87; Pt 1.37 3.78 -2.62; Pt -1.44 3.99 -2.61; Pt -0.25 1.44 -2.61; O 4.69 1.46 -0.55; O 1.71 3.17 -0.55; O -1.08 4.59 -0.54; Zn 2.71 1.45 -0.22; Mg 2.70 4.69 0.08; Zn -0.09 3.06 0.13; O 2.71 1.44 1.83; O 2.73 4.69 2.03; O -0.09 3.08 2.08; Zn 4.54 1.45 2.59; Zn 1.82 3.03 2.59; Mg -1.00 4.73 2.61; O 4.56 1.44 4.56; O 1.79 3.06 4.56; O -1.03 4.70 4.57; Zn -0.10 3.06 5.16; Mg 2.70 4.68 5.17; Zn 2.71 1.45 5.22; O 2.74 4.68 7.14; O -0.08 3.06 7.14; O 2.72 1.43 7.18; Zn 4.60 1.44 7.77; Mg -1.01 4.67 7.77; Zn 1.79 3.06 7.77; O -1.04 4.67 9.73; O 4.59 1.43 9.74; O 1.78 3.07 9.74; Zn 2.71 1.44 10.35; Zn -0.09 3.06 10.36; Mg 2.71 4.68 10.37; O 2.74 4.68 12.33; O -0.08 3.07 12.33; O 2.72 1.44 12.33; Zn 4.60 1.45 12.93; Mg -1.00 4.68 12.96; Zn 1.79 3.06 12.96; O 4.59 1.44 14.90; O -1.02 4.68 14.92; O 1.79 3.07 14.94; Mg 2.72 4.70 15.53; Zn -0.09 3.05 15.54; Zn 2.74 1.44 15.54; O 2.74 4.71 17.50; O 2.77 1.44 17.51; O -0.08 3.05 17.52; Zn 1.82 3.07 18.07; Mg -1.00 4.69 18.16; Zn 4.62 1.44 18.33; Pt 3.21 0.63 20.57; Pt -1.02 3.06 20.58; Pt 0.40 0.65 20.58; Pt 1.79 3.07 20.63; Pt -1.02 4.68 22.87; Pt 1.78 4.69 22.89; Pt 0.37 2.25 22.89; Pt 3.18 2.25 22.89; Pt 1.79 1.45 25.12; Pt 0.36 3.88 25.12; Pt 3.18 3.88 25.13; Pt 4.58 1.43 25.13"}}, "notes_on_the_results": {"doubts": ["In this stack, in PBEsol, LDA and RPBE a band edge at a face is within 0.3 eV of the Fermi level or past it, which may pin those methods there."]}, "run_times": ["r²SCAN+rVV10 relaxation of the film's bulk crystal in VASP (12 atoms): 1,563 s on 32 vCPUs (AMD EPYC).", "r²SCAN+rVV10, PBEsol, LDA, RPBE, TASK band edges of the film's bulk crystal in VASP (12 atoms): 233 s on 32 vCPUs (AMD EPYC).", "HSE06 band edges of the film's bulk crystal in VASP (12 atoms): 1,247 s on 32 vCPUs (AMD EPYC).", "r²SCAN+rVV10 Berry phases and PBEsol optical permittivity of the film's bulk crystal in VASP (12 atoms): 594 s on 32 vCPUs (AMD EPYC).", "r²SCAN+rVV10 relaxation of an electrode's bulk crystal in VASP (4 atoms): 309 s on 16 vCPUs (AMD EPYC).", "search for an interface's structure with the learned potential PET-MAD, 2 runs (44 atoms): 195 to 286 s each on 32 vCPUs (AMD EPYC, Intel Xeon).", "first relaxation of a capacitor with the learned potential PET-MAD, 7 runs (56 to 68 atoms): 13 to 25 s each on 8 vCPUs (AMD EPYC).", "r²SCAN+rVV10 relaxation of a capacitor in VASP, with steps from PET-MAD, 7 runs (56 to 68 atoms): 1,135 to 3,020 s each on 32 vCPUs (AMD EPYC, Intel Xeon).", "r²SCAN+rVV10 single point of a capacitor in VASP, with Bader charges by critic2 (68 atoms): 749 s on 32 vCPUs (AMD EPYC).", "PBEsol, LDA, RPBE single points of a capacitor in VASP (68 atoms): 619 s on 32 vCPUs (Intel Xeon).", "PBEsol single point of a capacitor in VASP (68 atoms): 750 s on 32 vCPUs (AMD EPYC).", "r²SCAN+rVV10 single point of a capacitor with spin in VASP (68 atoms): 1,793 s on 32 vCPUs (AMD EPYC).", "tighter r²SCAN+rVV10 single point of a capacitor with spin in VASP (68 atoms): 2,099 s on 32 vCPUs (AMD EPYC).", "r²SCAN+rVV10 band edges and Berry phase of a crystal that repeats the film's middle in VASP (12 atoms): 72 s on 32 vCPUs (Intel Xeon)."]}